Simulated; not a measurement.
{"formula": "As2Te3", "space_group": "C2/m", "property": "a dopant's or impurity's charge states, levels and formation energy", "of": {"defect": "interstitial Cu"}, "series": ["Guests between the atoms in As2Te3 (C2/m)", "Cu between the atoms in different crystals"], "results": {"r²SCAN+rVV10": {"method": {"name": "r²SCAN+rVV10 supercell at one k-point, searched from several starting structures in PBEsol, corrected for its size, and set against HSE06's band edges", "program": "VASP 6.6.1 for the supercells and the alignment of the band edges, and our DFT code for the host's permittivities, gap in HSE06 and competing phases, with our own scripts for the search, the relaxations and the size correction", "known_error": "As it's run here, against 10 measured levels of interstitials (all in Si or Ge), this method was 0.08 eV off on average, or 7% of the gap (18% at worst), where guessing mid-gap is 27% off. Any that it didn't find in the gap (2) count as at its edge. That passed our mark. For impurities of all sorts it missed our pass mark in Ge, since it lacked over a fifth of the levels and it often mistook the change from one guest to another: 29 levels were 24% of the gap off on average, and mostly too high. The tests of the method as it's run here weren't blind: the calculation, and our rules for which values count, were refined after results on those cases had been seen, though nothing was fitted to them. Formation energies were checked only for 8 interstitial 3d metals in Si, and were 0.43 eV (16%) from measured ones on average, and mostly too low.", "formation_energies": "They are VASP's, and aren't shifted to our DFT code's, since no repeat in that code gave one. Only one of the host's elements is set by our DFT code's formation energy of the host. VASP's PAW files here are lighter, and on 247 binary compounds such files' formation energies differed from our DFT code's by 2% on average, but by up to 0.6 eV an ion in oxides."}, "values": {"stable_charges": null, "transition_levels": null, "formation_energy_with_fermi_level_at_valence_band_top_eV": null, "formation_energy_with_fermi_level_in_mid_gap_eV": null}}, "HSE06": {"method": {"name": "HSE06 supercell at one k-point, with the atoms relaxed from where r²SCAN+rVV10 left them after a search in PBEsol, and corrected for its size", "program": "Our DFT code, after the semilocal runs in VASP 6.6.1, with our own scripts for the search, the relaxations and the size correction", "known_error": "As it's run here, against 9 measured levels of interstitials (all in Si or Ge), this method was 0.13 eV off on average, or 12% of the gap (28% at worst), where guessing mid-gap is 26% off. Any that it didn't find in the gap (2) count as at its edge. That missed our pass mark, since it lacked over a fifth of the levels. It gave no value for 1 more. For impurities of all sorts it missed our pass mark in Ge, since it lacked over a fifth of the levels and it often mistook the change from one guest to another: 30 levels were 24% of the gap off on average, and mostly too high. The tests of the method as it's run here weren't blind: the calculation, and our rules for which values count, were refined after results on those cases had been seen, though nothing was fitted to them."}, "values": {"stable_charges": null, "transition_levels": null}}, "DD-RSH-CAM": {"method": {"name": "DD-RSH-CAM supercell at one k-point, with the atoms relaxed from where r²SCAN+rVV10 left them after a search in PBEsol, and corrected for its size", "program": "Our DFT code, after the semilocal runs in VASP 6.6.1, with our own scripts for the search, the relaxations and the size correction", "known_error": "As it's run here, against 9 measured levels of interstitials (all in Si or Ge), this method was 0.23 eV off on average, or 20% of the gap (54% at worst), and mostly too high, where guessing mid-gap is 26% off. Any that it didn't find in the gap (2) count as at its edge. That missed our pass mark, since it lacked over a fifth of the levels. It gave no value for 1 more. For impurities of all sorts it missed our pass mark in Ge, since it lacked over a fifth of the levels and it often mistook the change from one guest to another: 30 levels were 23% of the gap off on average, and mostly too high. The tests of the method as it's run here weren't blind: the calculation, and our rules for which values count, were refined after results on those cases had been seen, though nothing was fitted to them."}, "values": {"stable_charges": null, "transition_levels": null}}}, "explaining_quantities": {"about": "These are for the first supercell, and the charges that came out stable, except those whose energy is only an estimate. Each functional relaxes from the last one's structure, and stops once it's predicted to gain under 8 meV more (16 in r²SCAN, after its first step), so distances may be a few hundredths of an Å off its own minimum, or still the last one's. One k-point can split bonds that should be equal, by as much as 6% for a soft centre in a narrow gap, and so a splitting of that size doesn't show a real distortion. A guest's move off its site may be false too. Orbitals are Kohn–Sham ones at the supercell's one k-point, which misses the band edges, and count from that functional's own valence-band top with no correction for the cell's charge, so they aren't transition levels. The nearest atoms needn't all be bonded.", "host_band_edges_on_r²SCAN+rVV10's_structure_with_the_mean_potentials_aligned": {"r²SCAN+rVV10": {"valence_band_top_eV": 0.0, "conduction_band_bottom_eV": 0.52}, "HSE06": {"valence_band_top_eV": -0.15, "conduction_band_bottom_eV": 0.61}}, "r²SCAN+rVV10": {"moments_and_shares": "within VASP's atomic spheres", "by_charge": {"+1": {"is_settled": false, "nearest_atoms_Å": {"Te": [2.5, 2.5, 2.51]}, "largest_move_of_a_host_atom_Å": 0.78, "the_cell's_moment_μB": 0, "highest_filled_orbital": {"eV": -0.12, "percent_on_the_guest": 5}, "lowest_empty_orbital": {"eV": 0.59, "percent_on_the_guest": 2}}}}, "HSE06": {"moments_and_shares": "Hirshfeld's and Voronoi's, in our DFT code", "by_charge": {"+1": {"is_settled": false, "nearest_atoms_Å": {"Te": [2.51, 2.53, 2.53]}, "largest_move_of_a_host_atom_Å": 0.75, "the_cell's_moment_μB": 0, "highest_filled_orbital": {"eV": -0.16, "percent_on_the_guest": 2}, "lowest_empty_orbital": {"eV": 0.9, "percent_on_the_guest": 1}}}}, "DD-RSH-CAM": {"moments_and_shares": "Hirshfeld's and Voronoi's, in our DFT code", "by_charge": {"+1": {"is_settled": false, "nearest_atoms_Å": {"Te": [2.54, 2.56, 2.56]}, "largest_move_of_a_host_atom_Å": 0.7, "the_cell's_moment_μB": 0, "highest_filled_orbital": {"eV": -0.17, "percent_on_the_guest": 1}, "lowest_empty_orbital": {"eV": 0.79, "percent_on_the_guest": 1}}}}}, "structure": {"host": {"relaxed_in": "r²SCAN+rVV10", "relaxed_by": "our DFT code", "cell": {"a": 14.613, "b": 4.022, "c": 9.989, "beta": 94.73}, "sites": [["As", "4i", 0.1175, 0, 0.4386], ["As", "4i", 0.2951, 0, 0.8586], ["Te", "4i", 0.1283, 0, 0.9679], ["Te", "4i", 0.2785, 0, 0.3361], ["Te", "4i", 0.4653, 0, 0.7121]], "starting_structure": "a measured one from the Crystallography Open Database"}, "defect_in_r²SCAN+rVV10": {"supercell_vectors_Å": [[-0.856, 0.0, 9.952], [7.307, -10.054, 0.024], [7.307, 10.054, 0.024]], "the_16_nearest_atoms_from_the_guest_by_charge_Å": {"+1, not settled": [["As", -2.0, -0.01, -1.17], ["Te", 1.42, 0.0, -2.06], ["Te", -0.36, 2.14, 1.25], ["Te", -0.36, -2.15, 1.24], ["As", 1.1, 0.0, 3.54], ["Te", 3.23, 2.02, 0.51], ["Te", 3.23, -2.02, 0.52], ["Te", -3.98, 0.0, 0.71], ["As", -2.86, 2.09, 2.1], ["As", -2.86, -2.09, 2.09], ["As", 0.28, 2.01, -3.61], ["As", 0.28, -2.02, -3.61], ["Te", -2.42, 2.13, -2.67], ["Te", -2.41, -2.13, -2.67], ["As", -1.25, 4.14, -0.74], ["As", -1.24, -4.15, -0.75]]}}}, "notes": {"on all the methods": ["Charges from +3 to −1 were calculated, in a supercell of 50 atoms whose images lie 10.0 Å apart. There, at one mean-value k-point, away from Γ, VASP relaxed 39 defect structures with PBEsol, and then, with r²SCAN+rVV10, the best at each charge that the defect held. A relaxation stops, often at its first step in the second functional, once it is predicted to gain under 4 meV more in the first or 8 meV in the second (16 after its first step), and that gain is counted. One that runs out of steps may have up to 50 meV left. The size correction (after Kumagai and Oba) uses a static permittivity of 21 to 140 by axis.", "Only its likeliest places were calculated, so a lower one may have been missed.", "A guest that takes a host atom's site, and leaves that atom between the others, can count as this defect too, but the search often misses such forms. The values aren't compared with those of the two as separate defects, which may cost less.", "Only the nearest neighbours are listed, so longer bonds may be left out.", "Every value leaves out spin–orbit coupling, which in r²SCAN+rVV10 narrows the host's gap by 0.14 eV (26%).", "The host was relaxed with its symmetry kept. On a coarser k-mesh that both codes took, VASP's gap with the supercell's PAW files differs from our DFT code's in HSE06 by −0.042 eV (−5.5%), and in DD-RSH-CAM by −0.019 eV (−3.1%). The conduction-band bottom is set by our DFT code's gap, so depths below it from VASP's cells would change by as much against VASP's own.", "DD-RSH-CAM's share of exact exchange comes from the electronic permittivity in r²SCAN, and wasn't made self-consistent. Fitted to the screening in the random-phase approximation on r²SCAN's bands, its inverse range is 1.20 Å⁻¹.", "The search can miss a lower structure. In the quickest 59 settled defects of a random sample, twelve further random starting structures at each charge that they held lowered the least energy at some Fermi level by over 0.1 eV in 8, in r²SCAN's first supercell, and by up to 1.3 eV (26% of that gap). This record's search had no such random structures.", "These energies are the first supercell's alone, at one k-point. ", "To scale any error here, 0.1 eV is 13% of this crystal's gap in HSE06. The tests and other runs of ours that the methods' notes cite mostly used earlier builds of the programs."], "on r²SCAN+rVV10": ["The band edges are HSE06's, by our DFT code, 0.8 eV apart, with the top placed by VASP. Aligned by the mean electrostatic potential, HSE06's valence-band top lies 0.15 eV below r²SCAN+rVV10's, and its conduction-band bottom 0.09 eV above r²SCAN+rVV10's, whose gap is 0.52 eV with the supercell's settings. Unless it is said below, a deep level stays put while those edges move, so its depth changes by that edge's shift.", "The defect's levels aren't settled, since at a charge of −1 a rearrangement reached the far half of the cell. Started from the same rearrangement, the perfect supercell gains nothing that matters in PBEsol, so the rearrangement is the defect's own, and reaches too far for this cell.", "The study goes on without counting those runs of the defect, so none of the numbers below is settled. That leaves no calculated state at a charge of −1, though one there may be stable. It may lie far lower, so any formation energy below may be far too high, and any charge beyond those that were calculated is a guess. As the Fermi level rises through the gap, the defect's charge goes from +1 to 0. (+1/0) is shallow: no deeper state of its electron was found, and a hydrogen-like model with a calculated band mass of 0.18 free-electron masses binds it by under 0.01 eV.", "Formation energy, not settled: 0.44 eV with the Fermi level in mid-gap (0.06 eV at the valence-band top and 0.82 eV at the conduction-band bottom), under the conditions of growth that favour the defect most, with a chemical potential, counted from the element at 0 K, of −0.13 eV for Cu, in equilibrium with solid CuAsTe from the Materials Project and solid Cu₅Te₄ from our own calculations.", "At a charge of +3 and −1 at least one starting structure didn't settle, or moved atoms too far out for this cell, and is left out. Where Cu has a partly filled d or f shell, its levels are less sure, since r²SCAN misplaces such a shell.", "These further numbers aren't settled. A state at a charge of −1 isn't counted, since a rearrangement reached the far half of the cell. If it is counted, then by r²SCAN+rVV10's own states, at +3, +2, +1, 0 and −1, (+1/−1) lies 0.23 eV below the conduction-band bottom.", "The chemical potentials rest on energies at 0 K in r²SCAN+rVV10, by our DFT code, of the elements, the host and any competing phases, each relaxed within its symmetry and searched for lower magnetic states in small cells. Those phases were picked from lists of known and predicted crystals by earlier calculations and learned potentials' estimates, so one may have been missed. Unmeasured cells that seem to be only the host with a little of the guest weren't counted.", "The potentials depend on a compound of which our lists have no measured structure. If it isn't really so stable, the defect would usually cost less."], "on HSE06": ["The defect's levels aren't settled, since at a charge of −1 a rearrangement reached the far half of the cell. Started from the same rearrangement, the perfect supercell gains nothing that matters in PBEsol, so the rearrangement is the defect's own, and reaches too far for this cell. The study goes on without counting those runs of the defect, so none of the numbers below is settled. That leaves no calculated state at a charge of −1, though one there may be stable. It may lie far lower, so any formation energy below may be far too high, and any charge beyond those that were calculated is a guess.", "Our DFT code then relaxed the perfect cell and three of the defect's structures in HSE06, on the same lattice but without dispersion forces. The perfect cell's atoms moved by up to 0.03 Å, which gained 0.08 eV, and the defect's structures were given the same moves beforehand. The valence-band top and the gap of 0.73 eV are HSE06's by our DFT code for the crystal's own cell, whose atoms were relaxed likewise, but on a k-mesh and with its symmetry kept. That narrowed the gap by 0.03 eV.", "At each structure's end our DFT code searched for a lower electronic state, with the net spin free. The atoms were held in that search, so it can miss a state that is lower only once they have moved. For the states that count it found none more than 0.03 eV lower.", "As the Fermi level rises through the gap, the defect's charge goes from +1 to 0. (+1/0) is shallow: no deeper state of its electron was found, and a hydrogen-like model with a calculated band mass of 0.18 free-electron masses binds it by under 0.01 eV.", "Counting from the valence-band top, the study from r²SCAN+rVV10's energies, in HSE06's gap of 0.76 eV on r²SCAN's structure, has (+1/0) shallow, under 0.01 eV from the conduction-band bottom by a hydrogen-like model.", "In HSE06 some of the charge is in a band at a charge of 0, so that state is left out.", "The defect's own relaxation in HSE06 gained 0.06 eV at +1.", "At a charge of +3 and −1 at least one starting structure didn't settle, or moved atoms too far out for this cell, and is left out. Where Cu has a partly filled d or f shell, its levels are less sure, since its starting structures and spins come from semilocal functionals, and a hybrid too can misplace such a shell.", "These further numbers aren't settled. A state at a charge of −1 isn't counted, since a rearrangement reached the far half of the cell before the hybrid's own relaxation. A state at a charge of 0 isn't counted, since some of the charge is in a band. If they are counted, then by HSE06's own states, at +1, 0 and −1, (+1/−1) lies 0.26 eV below the conduction-band bottom, and (+1/0) lies 0.02 eV inside the conduction band. The energy of so spread an electron depends on the cell. At its one k-point, the perfect crystal's lowest empty level lies 0.16 eV above the conduction-band bottom, and the electron gains up to 0.09 eV by exchange with itself."], "on DD-RSH-CAM": ["The defect's levels aren't settled, since at a charge of −1 a rearrangement reached the far half of the cell. Started from the same rearrangement, the perfect supercell gains nothing that matters in PBEsol, so the rearrangement is the defect's own, and reaches too far for this cell. The study goes on without counting those runs of the defect, so none of the numbers below is settled. That leaves no calculated state at a charge of −1, though one there may be stable. It may lie far lower, so any formation energy below may be far too high, and any charge beyond those that were calculated is a guess.", "Our DFT code then relaxed the perfect cell and three of the defect's structures in DD-RSH-CAM, on the same lattice but without dispersion forces. The perfect cell's atoms moved by up to 0.02 Å, which gained 0.01 eV, and the defect's structures were given the same moves beforehand. The valence-band top and the gap of 0.60 eV are DD-RSH-CAM's by our DFT code for the crystal's own cell, whose atoms were relaxed likewise, but on a k-mesh and with its symmetry kept. That hardly changed the gap. DD-RSH-CAM's share of exact exchange falls from 100% at short range to 3% at long range, which is the inverse of the crystal's electronic permittivity, and is half way between at 0.4 Å.", "At each structure's end our DFT code searched for a lower electronic state, with the net spin free. The atoms were held in that search, so it can miss a state that is lower only once they have moved. For the states that count it found none more than 0.03 eV lower.", "As the Fermi level rises through the gap, the defect's charge goes from +1 to 0. (+1/0) is shallow: no deeper state of its electron was found, and a hydrogen-like model with a calculated band mass of 0.18 free-electron masses binds it by under 0.01 eV.", "Counting from the valence-band top, the study from r²SCAN+rVV10's energies, in HSE06's gap of 0.8 eV, has (+1/0) shallow, under 0.01 eV from the conduction-band bottom by a hydrogen-like model.", "In DD-RSH-CAM some of the charge is in a band at a charge of 0, so that state is left out.", "The defect's own relaxation in DD-RSH-CAM gained 0.11 eV at +1.", "At a charge of +3 and −1 at least one starting structure didn't settle, or moved atoms too far out for this cell, and is left out. Where Cu has a partly filled d or f shell, its levels are less sure, since its starting structures and spins come from semilocal functionals, and a hybrid too can misplace such a shell.", "These further numbers aren't settled. A state at a charge of −1 isn't counted, since a rearrangement reached the far half of the cell before the hybrid's own relaxation. A state at a charge of 0 isn't counted, since some of the charge is in a band. If they are counted, then by DD-RSH-CAM's own states, at +1, 0 and −1, (+1/−1) lies 0.21 eV below the conduction-band bottom, and (+1/0) lies 0.06 eV inside the conduction band. The energy of so spread an electron depends on the cell. At its one k-point, the perfect crystal's lowest empty level lies 0.14 eV above the conduction-band bottom, and the electron gains up to 0.06 eV by exchange with itself."]}, "run_times": ["HSE06 single point, with a search for lower states, in our DFT code (50 atoms): 330 s on 8 vCPUs (AMD EPYC).", "HSE06 relaxation, with a search for lower states, in our DFT code, 4 runs (50 to 51 atoms): 278 to 1,083 s each on 8 vCPUs (AMD EPYC, Intel Xeon).", "HSE06 band edges of the host in our DFT code, 2 runs (10 atoms): 65 to 84 s each on 16 vCPUs (Intel Xeon).", "HSE06 relaxation of the host's own cell in our DFT code (10 atoms): 131 s on 8 vCPUs (Intel Xeon).", "DD-RSH-CAM single point, with a search for lower states, in our DFT code (50 atoms): 473 s on 8 vCPUs (Intel Xeon).", "DD-RSH-CAM relaxation, with a search for lower states, in our DFT code, 4 runs (50 to 51 atoms): 729 to 2,321 s each on 8 vCPUs (AMD EPYC, Intel Xeon).", "DD-RSH-CAM band edges of the host in our DFT code, 2 runs (10 atoms): 95 to 161 s each on 16 vCPUs (Intel Xeon).", "DD-RSH-CAM relaxation of the host's own cell in our DFT code (10 atoms): 118 s on 8 vCPUs (Intel Xeon)."]}